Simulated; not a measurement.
{"property": "core-level binding energies and their shifts (XPS)", "surface": "α-cristobalite SiO₂(101) with 4.9 single silanols per nm²", "species": "What this step leaves on the surface.", "step": "Co-reactant's ligand exchange, on α-cristobalite SiO₂(101) with 4.9 single silanols per nm²: first HfCl₄ binds at O–H and loses Cl as HCl; and in this step NH₃ replaces the grafted group's Cl with NH₂, releasing HCl", "equation": "O–HfCl₃* + NH₃ → O–HfCl₂(NH₂)* + HCl", "notation": "A star marks what is bound to the surface. The atoms before a grafted atom count the surface's hydrogens that its ligands have taken, and it may be bonded to more.", "molecules": ["HfCl₄, hafnium tetrachloride", "NH₃, ammonia", "HCl, hydrogen chloride"], "structure_from": "r²SCAN+rVV10 in our DFT code relaxed it, after a search with a learned potential. In that functional the step's energy is +0.82 eV, where a negative one is downhill. That doesn't show that the step occurs, and the product may have lower forms.", "series": ["Core levels after a step on several surfaces: first HfCl₄ binds at X–H and loses Cl as HCl; and in this step NH₃ replaces the grafted group's Cl with NH₂, releasing HCl, changing the surface", "Core levels after a step on α-cristobalite SiO₂(101) with 4.9 single silanols per nm²: first MCl₄ binds at O–H and loses Cl as HCl; and in this step NH₃ replaces the grafted group's Cl with NH₂, releasing HCl, changing the central atom M", "Core levels after a step on α-cristobalite SiO₂(101) with 4.9 single silanols per nm²: first HfL₄ binds at O–H and loses L as HL; and in this step NH₃ replaces the grafted group's L with NH₂, releasing HL, changing the ligand L", "Core levels after a step on α-cristobalite SiO₂(101) with 4.9 single silanols per nm²: first HfCl₄ binds at O–H and loses Cl as HCl; and in this step HY replaces the grafted group's Cl with Y, releasing HCl, changing the molecule HY"], "slab": "The slab was cut from the bulk crystal, with two sheets of tetrahedra. Its lowest layers are held at the bulk's places, and their cut bonds are capped with H. Its top was annealed with the learned potential PET-MAD-S 1.6, and r²SCAN+rVV10 then chose among several forms. Here its cell has 64 O, 32 Si, 17 H, Hf, 2 Cl and N in all, on 1.63 nm², which makes 0.61 of the added species per nm².", "definition": "A binding energy is the energy that takes one electron out of that atom's core shell, with the other electrons relaxed and the nuclei held, as in the main line of an X-ray photoelectron spectrum (XPS). It counts from the clean face's vacuum level, with the substrate's own lines held where they are on the clean face, as spectra are aligned in practice. A measured spectrum counts from the sample's Fermi level, and so lies several eV lower, so it's the distances between the lines here, the substrate's included, that compare with one. A shift is this line less the other, so that a positive one is a higher binding energy. Its initial-state part is the change in the depth of the shell's Kohn–Sham level without a hole, and its final-state part is the rest, which is negative where the hole is better screened. Satellites, multiplets and vibrations are left out.", "method": "Plane-wave PAW DFT in VASP 6.6.1, in r²SCAN, HSE06 and PBEsol, all on that one structure, with a cutoff of 450 eV, real-space projectors, Gaussian smearing of 0.05 eV, the Γ point, and the Coulomb kernel cut off across the vacuum. The PAW files are O, Si_GW, H, Hf_sv_GW, Cl_GW and N_GW. Each energy is the difference of two self-consistent total energies, with and without the hole (ΔSCF). The hole is spherical and has no spin, and the rest of the core is frozen. The runs have no spin. The electron leaves the slab. Our own classical correction turns the thin slab, with a hole in every cell, into a thick solid with one hole. It treats the hole as a charge in a layered dielectric (after Komsa and Pasquarello, Phys. Rev. Lett. 110, 095505, 2013), whose permittivity is the slab's own answer to a field in r²SCAN. With a hole the bands' fillings are held, with few or no empty bands, so VASP's warnings of too few bands and of their order are expected. The energy is minimised until a step gains under 3 meV, or for at most 16 steps (twice, if those still gain over 30), in PBEsol from the ground state's orbitals, and then in each other functional from the last one's. That aims at the state which grows out of the ground state, though where the hole pulls an empty level down, electrons can drift into it. Charges are Bader's, from critic2, and count the hole's own. They're only a rough guide to a shift, since a hole makes its atom's basin swell, and the border between two atoms of one element moves easily. So a species' gain of Bader electrons overstates what the hole draws from the slab, most of all where its atom is bonded to the surface. A bond here is a distance within about 0.4 Å of the sum of two covalent radii.", "scale": "The calculation gives only differences, so each functional is made to match one measured line of each element, which no shift depends on: Hf 4f7/2 at 14.2 eV from the Fermi level in hafnium (as given by the X-Ray Data Booklet), with HSE06 made to match r²SCAN on HfCl4 gas instead; Cl 2p3/2 at 207.39 eV in HCl gas (as given by Beach, 1985); N 1s at 405.52 eV in NH3 gas (as given by Jana and Herbert, 2023); O 1s at 539.9 eV in H2O gas (as given by Ozaki et al., 2016); Si 2p3/2 at 107.1 eV in SiH4 gas (our estimate from the 107.3 eV that Ozaki et al., 2016 give for Si 2p, which we take for the doublet's centre). ", "known_errors": "Our lab check was on OH, water and small molecules on oxides, half of them on TiO₂. r²SCAN missed 14 measured shifts between two lines of one element in one sample by 0.30 eV on average, or 11% of their mean size (HSE06 by 0.31 eV and PBEsol by 0.29 eV), and by 1.1 at most, and had the right sign in 14 of the 14 of 0.2 eV or more. It missed 4 distances between lines of unlike elements by 0.34 eV on average, or 0.16% (HSE06 by 0.26 eV and PBEsol by 0.53 eV), and by 0.5 at most. That met our own marks. It had no case like this one, with such a species on this sort of substrate, so these values' errors may be larger. A transition metal's own line in a compound is less sure: r²SCAN missed 6 measured shifts of Ti, Cr, Fe and Co between gases by 0.45 eV on average, or 18% (HSE06 by 0.30 eV). The scale of Hf is set in a metallic crystal, and carries over to other materials less well. On such scales r²SCAN's binding energies of gases were off from measurements by -0.1 to +0.1 eV for Sn, -1.2 to -0.3 eV for Ti, -1.1 to -0.3 eV for Cr, +0.3 to +0.4 eV for Fe and +0.2 to +0.9 eV for Co (at most 0.3%), and no other element was tested. A distance between such a line and another element's has that error too, and shifts between like compounds should be surer. On the molecules by which we chose the PAW files, r²SCAN's shifts differed on average from those of all-electron PySCF, whose whole core relaxes, by 0.04 eV for Hf (2%; 3 molecules; 0.25 eV in the final-state part alone), 0.09 eV for Cl (3%; 7 molecules; 0.03 eV in the final-state part alone), 0.04 eV for N (1%; 8 molecules; 0.02 eV in the final-state part alone), 0.03 eV for O (2%; 8 molecules; 0.05 eV in the final-state part alone) and 0.18 eV for Si (7%; 6 molecules; 0.11 eV in the final-state part alone). In tests on a few insulators and semiconductors, a line moved by 0.03 eV on average and 0.16 at most with the holes twice as far apart, at the same coverage (21 holes, in PBEsol); by 0.03 eV on average and 0.10 at most with a thicker slab (9 holes, in PBEsol); by 0.01 eV on average and 0.08 at most with a finer k-mesh (15 holes, in PBEsol); by 0.03 eV on average and 0.13 at most with a cutoff of 600 eV and exact projectors (9 holes, in r²SCAN). Between our thin slabs of one compound, the distance of the substrate's own lines from each other varies by up to about 0.4 eV (0.7 in SrTiO₃). No shift of a surface species from a free molecule was checked against measurements, and such a one also has the error of the face's vacuum level. The lines are for this coverage, and include the field of the species in the other cells. In three PBEsol tests outside metals, a quarter of the coverage moved a line by 0.14 to 0.37 eV, or 14 to 27% of the species' change to the vacuum level. A line also depends on its structure: bonds 0.02 Å shorter moved one molecule's Hf 4f by 0.22 eV.", "substrate": {"about": "Its own lines are of a hole on one atom near the clean slab's middle, which is only 4 Å under its outermost atoms, moved by their initial-state shifts to the mean of that element's atoms there.", "binding_energy_eV": {"Si 2p3/2": {"r²SCAN": 108.64, "HSE06": 108.69, "PBEsol": 108.4}, "O 1s": {"r²SCAN": 537.97, "HSE06": 537.95, "PBEsol": 537.94}}, "electronic_permittivity_in_the_slab's_middle_in_r²SCAN": 2.2, "change_of_the_vacuum_level_from_the_clean_face's_in_r²SCAN_eV": 0.17}, "lines": [{"line": "Hf 4f7/2", "atom": "Hf1", "which_is": "Hf in Cl2H2HfN, bonded to N and 2 Cl, and to 2 O of the surface", "atoms_like_it_with_itself": 1, "bond_lengths_ang": {"N": [2.05], "Cl": [2.33, 2.39], "surface O": [1.93, 2.37]}, "height_over_the_clean_face's_outermost_heavy_atom_ang": 1.3, "binding_energy_eV": {"r²SCAN": 22.98, "HSE06": 22.98, "PBEsol": 22.6}, "shifts": [{"from": "free HfCl4's Hf bonded to 4 Cl", "eV": {"r²SCAN": -1.29, "HSE06": -1.28, "PBEsol": -1.29}, "initial-state_part_in_r²SCAN_eV": -0.79, "final-state_part_in_r²SCAN_eV": -0.5}], "in_r²SCAN": {"bader_charge_without_and_with_the_hole_e": [2.49, 2.57], "species'_gain_of_bader_electrons_with_the_hole": 0.3, "correction_for_the_hole's_images_already_included_eV": 2.22}}, {"line": "Cl 2p3/2", "atom": "Cl2", "which_is": "Cl in Cl2H2HfN, bonded to Hf", "atoms_like_it_with_itself": 2, "bond_lengths_ang": {"Hf": [2.33]}, "height_over_the_clean_face's_outermost_heavy_atom_ang": 2.9, "binding_energy_eV": {"r²SCAN": 204.77, "HSE06": 204.79, "PBEsol": 204.81}, "shifts": [{"from": "free HfCl4's Cl bonded to Hf", "eV": {"r²SCAN": -1.36, "HSE06": -1.36, "PBEsol": -1.33}, "initial-state_part_in_r²SCAN_eV": -0.85, "final-state_part_in_r²SCAN_eV": -0.51}], "in_r²SCAN": {"bader_charge_without_and_with_the_hole_e": [-0.61, 0.12], "species'_gain_of_bader_electrons_with_the_hole": 0.15, "range_of_the_like_atoms'_initial-state_shifts_from_this_one_eV": [0.0, 0.2], "correction_for_the_hole's_images_already_included_eV": 2.31}}, {"line": "N 1s", "atom": "N3", "which_is": "N in Cl2H2HfN, bonded to 2 H and Hf", "atoms_like_it_with_itself": 1, "bond_lengths_ang": {"H": [1.01, 1.01], "Hf": [2.05]}, "hydrogen_bonds": ["accepted from O, 1.82 Å from the H"], "height_over_the_clean_face's_outermost_heavy_atom_ang": 1.4, "binding_energy_eV": {"r²SCAN": 403.9, "HSE06": 403.94, "PBEsol": 403.94}, "shifts": [{"from": "free NH3's N bonded to 3 H", "eV": {"r²SCAN": -1.62, "HSE06": -1.58, "PBEsol": -1.58}, "initial-state_part_in_r²SCAN_eV": 0.61, "final-state_part_in_r²SCAN_eV": -2.23}], "in_r²SCAN": {"bader_charge_without_and_with_the_hole_e": [-1.41, -1.27], "species'_gain_of_bader_electrons_with_the_hole": 0.17, "correction_for_the_hole's_images_already_included_eV": 2.21}}, {"line": "O 1s", "atom": "O4", "which_is": "surface O bonded to H and Si, and to Hf of the species", "atoms_like_it_with_itself": 1, "bond_lengths_ang": {"H": [0.97], "Si": [1.67], "species Hf": [2.37]}, "height_over_the_clean_face's_outermost_heavy_atom_ang": 0.0, "binding_energy_eV": {"r²SCAN": 539.55, "HSE06": 539.56, "PBEsol": 539.45}, "shifts": [{"from": "the substrate's own line", "eV": {"r²SCAN": 1.58, "HSE06": 1.61, "PBEsol": 1.51}, "initial-state_part_in_r²SCAN_eV": 1.39, "final-state_part_in_r²SCAN_eV": 0.19}], "in_r²SCAN": {"bader_charge_without_and_with_the_hole_e": [-1.47, -0.89], "correction_for_the_hole's_images_already_included_eV": 2.08}}, {"line": "O 1s", "atom": "O5", "which_is": "surface O bonded to Si, and to Hf of the species", "atoms_like_it_with_itself": 1, "bond_lengths_ang": {"Si": [1.61], "species Hf": [1.93]}, "height_over_the_clean_face's_outermost_heavy_atom_ang": -0.3, "binding_energy_eV": {"r²SCAN": 537.17, "HSE06": 537.15, "PBEsol": 537.19}, "shifts": [{"from": "the substrate's own line", "eV": {"r²SCAN": -0.8, "HSE06": -0.8, "PBEsol": -0.75}, "initial-state_part_in_r²SCAN_eV": -0.19, "final-state_part_in_r²SCAN_eV": -0.61}], "in_r²SCAN": {"bader_charge_without_and_with_the_hole_e": [-1.44, -0.82], "correction_for_the_hole's_images_already_included_eV": 2.08}}], "agreement_of_the_functionals": {"shifts_whose_sign_they_agree_on": 5, "shifts_whose_sign_they_disagree_on": 0, "their_mean_span": "0.05 eV, or 4% of the shifts' mean size"}, "clean_face's_top_atoms'_binding_energies_in_r²SCAN_eV": ["O bonded to H and Si, 0.3 Å deep: 538.52", "O bonded to 2 Si, 1.3 Å deep: 538.13", "O bonded to 2 Si, 1.9 Å deep: 538.04", "O bonded to 2 Si, 2.9 Å deep: 537.98"], "structure": {"about": "In Å, with z along the outward normal. The atoms with lines are numbered, and the rest of the species and the slab's nearest atoms follow.", "cell_ang": [[12.857, 0.0, 0.0], [-2.052, 12.692, 0.0], [0.0, 0.0, 22.0]], "atoms": ["Hf1 0.00 0.00 0.00", "Cl2 -1.71 0.13 1.58", "N3 0.45 2.00 0.17", "O4 2.02 0.03 -1.25", "O5 -1.01 -0.37 -1.60", "Cl 1.21 -1.83 0.96", "H 0.22 2.49 1.03", "H 1.26 2.44 -0.24", "H 2.53 -0.75 -0.98", "Si -1.37 -0.96 -3.06", "Si 2.40 0.71 -2.72", "H -0.93 2.78 -0.72", "O 1.08 1.56 -3.04", "O -0.55 -2.35 -3.23", "O -0.87 0.13 -4.16", "H 1.93 -3.53 -0.89", "O 2.63 -0.47 -3.78", "O 3.68 1.68 -2.59", "O -2.92 -1.31 -3.30", "O -1.67 3.23 -1.20", "O 2.45 -3.32 -1.67", "Si -0.12 1.55 -4.15"]}, "run_times": ["the ground state of a slab in VASP, in PBEsol and then r²SCAN and then HSE06, with its answer to a field (117 atoms): 1,936 s on 16 vCPUs (AMD EPYC).", "a core hole of a slab in VASP, in PBEsol and then r²SCAN and then HSE06, 5 runs (117 atoms): 727 to 1,099 s each on 16 vCPUs (AMD EPYC, Intel Xeon)."]}